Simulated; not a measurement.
{"formula": "Pb4FeSb6S14", "space_group": "P2_1/c", "property": "relaxed structure and ground state", "method": {"name": "r²SCANh", "program": "dft", "in_general": "The crystal is relaxed with density functional theory in a plane-wave PAW code, using r²SCANh, a hybrid of r²SCAN with a tenth of exact exchange, with spin. DFT starts from a learned potential's guess (PET-MAD or PET-OMat) where that lies near the starting structure, and from the starting structure too where the guess goes far. A few collinear magnetic orders are tried wherever a moment survives, and the relaxation keeps the starting symmetry unless such an order lowers it. All this is at 0 K, for perfectly ordered crystals, without zero-point energy, spin–orbit coupling, a Hubbard U or long-range dispersion forces. Here r²SCAN relaxes each crystal first and searches its magnetic orders. r²SCANh then relaxes it again on a coarser k-mesh, and its energy is corrected to the usual mesh by the change that r²SCAN shows between the two. That leaves an error of about 2 meV per atom in an insulator, and up to 20 in a metal. Where both functionals give a crystal no moments and a gap of over 0.15 eV, and r²SCAN shows that the coarser mesh displaces its structure, that is corrected in the same way.", "caveats": ["Spin–orbit coupling, which is left out, may narrow this gap. In our tests on 186 insulators with lead, pooled over methods from PBE and r²SCAN to hybrids and G₀W₀, it took 0.3 eV off the gap in the median, and up to 1.4."]}, "structure": {"cell": {"a": 4.09, "b": 19.407, "c": 15.763, "beta": 92}, "sites": [["Pb", "4e", 0.0402, 0.1384, 0.1808], ["Pb", "4e", 0.0697, 0.2435, 0.422], ["Fe", "2a", 0, 0, 0], ["Sb", "4e", 0.3608, 0.6613, 0.8747], ["Sb", "4e", 0.3598, 0.555, 0.1051], ["Sb", "4e", 0.3907, 0.0575, 0.8171], ["S", "4e", 0.0123, 0.6018, 0.584], ["S", "4e", 0.0272, 0.0088, 0.2843], ["S", "4e", 0.0539, 0.1061, 0.4975], ["S", "4e", 0.0997, 0.2023, 0.7161], ["S", "4e", 0.4141, 0.7309, 0.4535], ["S", "4e", 0.4402, 0.6615, 0.1865], ["S", "4e", 0.4724, 0.5451, 0.4053]], "relaxed_in": "r²SCANh", "starting_structure": "a measured one from the Crystallography Open Database", "before_relaxation": {"space_group": "P2_1/c", "cell": {"a": 4.024, "b": 19.074, "c": 15.737, "beta": 91.89}, "sites": [["Pb", "4e", 0.0362, 0.1406, 0.1823], ["Pb", "4e", 0.0585, 0.2398, 0.4253], ["Fe", "2a", 0, 0, 0], ["Sb", "4e", 0.3814, 0.6591, 0.87], ["Sb", "4e", 0.3819, 0.5488, 0.1042], ["Sb", "4e", 0.4109, 0.0633, 0.8198], ["S", "4e", 0.0126, 0.6063, 0.5812], ["S", "4e", 0.031, 0.0038, 0.2859], ["S", "4e", 0.0452, 0.1021, 0.503], ["S", "4e", 0.077, 0.2036, 0.7243], ["S", "4e", 0.4301, 0.7309, 0.4479], ["S", "4e", 0.4492, 0.6591, 0.1826], ["S", "4e", 0.4767, 0.5437, 0.4042]]}}, "values": {"volume_Å3_per_atom": 25.01, "density_g_per_cm3": 5.48, "formation_energy_eV_per_atom": -0.457, "band_gap_eV": 1.63, "least_direct_gap_eV": 1.86, "magnetic_order": "antiferromagnetic", "net_spin_moment_μB_per_formula_unit": 0.0, "largest_atomic_spin_moment_μB": 3.46}, "measured": ["Measured at an unlisted temperature: a = 4.024 Å, b = 19.074 Å, c = 15.737 Å and β = 91.89° (Léone et al., Solid State Sciences, 2003; COD 9012800). The relaxed volume is 3.6% larger. In the measured cell, the relaxed fractional coordinates put every atom within 0.17 Å of its measured place."], "notes_on_the_results": {"notes": ["Relaxed Pb₄FeSb₆S₁₄: space group P2_1/c, 50 atoms in the primitive cell, 25.01 Å³ per atom, 5.48 g/cm³", "Neighbours: Pb1 and Pb2 have 7 S at 2.87 to 3.42 Å [more S from 3.61 Å]. Fe has 6 S (2 at 2.38, 2 at 2.63 and 2 at 2.73 Å) [FeS₆ octahedron, uneven bonds, angles 80 to 100°]. Sb1 has 5 S (2 at 2.44 to 2.46, 2 at 2.79 to 2.88 and 1 at 3.26 Å, the nearest two 94° apart) [1 more S at 3.83 Å]. Sb2 and Sb3 have 5 S (3 at 2.44 to 2.64 and 2 at 2.98 to 3.19 Å) [more S from 3.42 Å]. S1 has 1 Fe at 2.38 Å, 2 Sb at 2.46 and 2.98 Å and 1 Pb at 3.02 Å. S2 has 4 Sb (2 at 2.56 to 2.64 and 2 at 3.13 to 3.19 Å, the nearest two 100° apart) and 1 Pb at 3.00 Å. S3 has 4 Sb (1 at 2.50 and 3 at 2.88 to 3.26 Å) and 1 Pb at 2.92 Å. S4 has 2 Sb at 2.46 and 2.79 Å (102° apart) and 2 Pb at 3.15 and 3.42 Å. S5 has 1 Sb at 2.44 Å and 3 Pb (1 at 2.87, 1 at 2.88 and 1 at 3.30 Å). S6 has 1 Sb at 2.45 Å and 4 Pb at 2.95 to 3.12 Å. S7 has 1 Sb at 2.44 Å, 2 Fe at 2.63 and 2.73 Å and 2 Pb at 3.05 Å. The shortest Fe–Sb distance is 3.53 Å, Sb–Sb 3.80 Å and Pb–Fe 3.92 Å.", "DFT ends in this structure both from the starting structure and from a learned potential's guess. Those two relaxations were in r²SCAN, from whose result r²SCANh went on.", "Formation energy: −0.457 eV per atom, from fcc Pb (space group Fm-3m), ferromagnetic bcc Fe (space group Im-3m), rhombohedral Sb (space group R-3m) and orthorhombic S₈ (space group Fddd).", "Magnetism: antiferromagnetic, with no net moment. Spins are parallel out to 12.27 Å, and opposed in all of the Fe–Fe pairs at 12.50 Å and in all at 13.07 Å. The spins form alternating (010) layers, 9.7 Å apart. The moments within atomic spheres, whose radii are about 0.4 of each atom's shortest bond and so grow with it, are Fe ±3.46, S7 ±0.04 μB. r²SCAN searched the magnetic orders from three collinear starts, and its best with opposed spins was then relaxed in r²SCANh, as were parallel spins. In r²SCANh it lies 1.1 meV per Fe below them. In r²SCAN itself, the best order with opposed spins lies 0.6 meV per Fe below parallel spins.", "r²SCAN had relaxed the crystal to 25.02 Å³ per atom.", "Band gap (r²SCANh): 1.63 eV, indirect, from a point near k = (0.25, 0, −0.25) to Γ. The least direct gap is 1.86 eV, at Γ. Spin–orbit coupling, which is left out, may narrow this gap. In our tests on 186 insulators with lead, pooled over methods from PBE and r²SCAN to hybrids and G₀W₀, it took 0.3 eV off the gap in the median, and up to 1.4. On this structure r²SCAN's gap is 0.64 eV, and its least direct gap is 0.92 eV. Here k is in the reciprocal axes of the conventional cell."]}, "run_times": {"this_calculation": ["The learned potential PET-OMat, first guess at the structure, which DFT may not use (50 atoms): 16 s on 4 vCPUs (AMD EPYC).", "r²SCAN single point, 11 runs (50 atoms): from 12 s (10 k-points, light settings) to 4.9 min (40 k-points, spin-polarised) on 16 vCPUs, summing to 15 min.", "r²SCAN relaxation, 4 runs (50 atoms, spin-polarised): from 84 s (40 k-points, 2 steps) to 5.5 min (16 k-points, 11 steps) on 16 vCPUs, summing to 13 min.", "r²SCANh single point, 3 runs (50 atoms, 4 k-points, spin-polarised): 76 s to 2.0 min each on 32 vCPUs (AMD EPYC), summing to 4.8 min.", "PBEsol+U single point, 2 runs (50 atoms, 4 k-points, spin-polarised): 12 to 16 s each on 16 vCPUs (AMD EPYC).", "PBEsol+U single point, 2 runs (50 atoms, 4 k-points, spin-polarised): 2.6 to 4.7 min each on 4 vCPUs (Intel Xeon).", "PBEsol+U search for the lowest filling of the orbitals (50 atoms, 4 k-points, spin-polarised, light settings): 78 s on 16 vCPUs (AMD EPYC).", "PBEsol+U search for the lowest filling of the orbitals (50 atoms, 4 k-points, spin-polarised, light settings): 14 min on 4 vCPUs (Intel Xeon).", "r²SCANh single point, 2 runs (50 atoms, 4 k-points, spin-polarised): 26 to 67 min each on 32 vCPUs.", "r²SCANh relaxation, 2 runs (50 atoms, 4 k-points, spin-polarised, 8 steps): 5.9 to 14 min each on 32 vCPUs.", "r²SCAN single point with band energies, 2 runs (50 atoms, 40 k-points, spin-polarised): 4.0 min (bands at 37 k-points) and 5.3 min (bands at 87 k-points) on 16 vCPUs.", "r²SCANh single point with band energies (50 atoms, 4 k-points, bands at 4 k-points, spin-polarised): 3.8 min on 32 vCPUs (Intel Xeon).", "Together these used 76 vCPU-hours."]}}